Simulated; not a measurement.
{"formula": "SrCoZn2Ga", "space_group": "P4/mmm", "property": "optical response and colour of a metal", "method": {"name": "r²SCAN", "program": "dft", "known_error": "In our tests on 21 metals, its reflectance near 633 nm missed the measured one by 4 percentage points in the median, but by 19 to 28 in copper, TiN and AuAl₂, and in an earlier test by 38 in VN."}, "notes": ["The spectrum is that of independent particles, without local fields or spin–orbit coupling. The free electrons' damping isn't calculated, but taken as 0.1 eV. The transitions between bands are smeared by 0.1 eV, and their lifetimes, which would smooth peaks and dips, are left out.", "A reflectance is a flat surface's at normal incidence, and the colour is that of its mirror reflection in daylight. They and ε are means over polarisations. The film is free-standing and has that mean ε, and the sunlight is AM1.5G. The sphere is far smaller than the wavelength, and a value for a range is a mean over photon energy. The dip is the lowest clear local minimum from 390 to 750 nm, and its place is only rough.", "These are the figures of the magnetic order that is given, and can change much with that order. The plasma energy and colour can be far off if the moments are false.", "The lowest plasmon is taken as the first energy at which ε₁ rises through zero with an ε₂ under 2, or under 5 if that zero is sharp. The strongest peak of energy loss can lie far higher. Over 8 eV ε₁ often grazes zero, so the plasmon can be many eV wide, and another zero could have counted. Its energy hasn't been tested against measurement.", "The remaining notes are on the crystal's structure and ground state.", "r²SCAN puts the magnetic metals Cr, Fe and Co too low in energy beside many of their compounds, so one that has been made can seem unstable, most of all where that element is among its competing phases.", "r²SCAN can give a metal moments that are too large, or that the real one lacks, and can choose the wrong order."], "values": {"unscreened_plasma_energy_of_free_electrons_eV": 2.39, "least_unscreened_plasma_energy_over_polarisations_eV": 2.31, "polarisation_of_plasmon_and_onset": "none, as they are those of the mean ε", "lowest_plasmon_eV": 12.68, "interband_onset_eV": null, "reflectance_percent": {"450 nm": 50, "550 nm": 51, "633 nm": 52, "650 nm": 51}, "permittivity_at_633_nm": {"ε1": 12, "ε2": 24}, "dip_in_reflectance": {"wavelength_nm": 480, "reflectance_percent": 48}, "interband_ε2": {"0.5 eV": 8.9, "0.75 eV": 5.8, "1 eV": 7.8, "1.25 eV": 14, "1.5 eV": 16, "2 eV": 24, "3 eV": 17, "5 eV": 6.1}, "colour_CIELAB": {"L*": 77, "a*": 1, "b*": 2, "C*": 2}, "sunlight_absorbed_by_an_opaque_piece_percent": 53, "daylight_through_a_10_nm_film_percent": 21, "width_of_hyperbolic_range_eV": 0.0, "absorption_of_a_small_sphere_in_water_um2_per_um3": {"400 to 700 nm": 12, "700 to 1350 nm": 3.0}, "mean_interband_ε2_from_800_to_2500_nm": 10}, "structure": {"cell": {"a": 4.67, "c": 4.536}, "sites": [["Sr", "1a", 0, 0, 0], ["Co", "1d", 0.5, 0.5, 0.5], ["Zn", "2e", 0, 0.5, 0.5], ["Ga", "1c", 0.5, 0.5, 0]], "relaxed_in": "r²SCAN", "starting_structure": "a calculated one from the Alexandria database"}, "ground_state": {"method": "r²SCAN", "program": "dft", "energy_above_hull_meV_per_atom": 102, "magnetic_order": "antiferromagnetic"}, "notes_on_the_results": {"notes": ["The free electrons' plasma energy is 2.39 eV (2.3 across c and 2.6 along c). The mean ε₁ first rises through zero at 0.59 eV, but with an ε₂ of 9.7 that is too damped to count as a plasmon. The lowest zero that is sharp, or has little loss, is the plasmon at 12.68 eV.", "Up to 8 eV, the mean ε₂ of the transitions between bands has a local peak of 24 at 2.0 eV. It is already over 1 at 0.3 eV, the lowest energy that is looked at, so no onset is given. A clear window, in which it stays under 1 just above the plasmon, is looked for only where the plasmon lies under 5 eV.", "The absorption of a small sphere of it in water has no strong, clear peak between 0.5 and 5 eV, but rises to 85 μm² per μm³ by 5 eV. The sphere's plasmon needs ε₁ near −3.5 and a small ε₂.", "From 2.51 eV to 3.00 eV, ε₁ is negative for one polarisation and positive for another. But to count as hyperbolic it has to be larger in size than ε₂ in both, and no such range is 0.05 eV wide. Within that stretch it comes nearest at 2.92 eV, where ε is 1.2 + 18i across c and −1.0 + 17i along c."]}, "run_times": {"this_property": ["r²SCAN single point with independent-particle optics (10 atoms, 8×8×8 k-mesh, 143 bands, k·p interpolation between the k-points, spin-polarised): 92 s on 16 vCPUs (AMD EPYC)."]}}